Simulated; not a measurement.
{"title": "Co-reactant's ligand exchange, on α-cristobalite SiO₂(101) with 4.9 single silanols per nm²: first Mg(EtCp)₂ binds at O–H and loses EtCp as EtCpH; and in this step NH₃ replaces the grafted group's EtCp with NH₂, releasing EtCpH", "sort": "co-reactant's ligand exchange", "process": "Steps of this sort occur in a co-reactant's half-cycle of atomic layer deposition. These molecules and this surface are one of many combinations that were calculated for comparison, and need not be a working process.", "equation": "O–Mg(EtCp)* + NH₃ → O–Mg(NH₂)* + EtCpH", "notation": "A star marks what is bound to the surface. The atoms before a grafted atom count the surface's hydrogens that its ligands have taken, and it may be bonded to more. EtCp is ethylcyclopentadienyl.", "surface": "α-cristobalite SiO₂(101) with 4.9 single silanols per nm², carrying the product of O–H* + Mg(EtCp)₂ → O–Mg(EtCp)* + EtCpH. Its Mg atom is bonded to one O and one OH of the face's own", "molecules": ["Mg(EtCp)₂, bis(ethylcyclopentadienyl)magnesium", "NH₃, ammonia", "EtCpH, 1-ethylcyclopentadiene"], "series": [{"series": "on α-cristobalite SiO₂(101) with 4.9 single silanols per nm²: first M(EtCp)₂ binds at O–H and loses EtCp as EtCpH; and in this step NH₃ replaces the grafted group's EtCp with NH₂, releasing EtCpH", "what_changes": "the central atom M", "here": "Mg"}, {"series": "on α-cristobalite SiO₂(101) with 4.9 single silanols per nm²: first MgL₂ binds at O–H and loses L as HL; and in this step NH₃ replaces the grafted group's L with NH₂, releasing HL", "what_changes": "the ligand L", "here": "EtCp"}, {"series": "on α-cristobalite SiO₂(101) with 4.9 single silanols per nm²: first Mg(EtCp)₂ binds at O–H and loses EtCp as EtCpH; and in this step HY replaces the grafted group's EtCp with Y, releasing EtCpH", "what_changes": "the molecule HY", "here": "NH₃"}], "method": {"slab": "The slab was cut from the bulk crystal, with two sheets of tetrahedra. Its lowest layers are held at the bulk's places, and their cut bonds are capped with H. Its top was annealed with the learned potential PET-MAD-S 1.6, and r²SCAN+rVV10 then chose among several forms. The cell has r²SCAN+rVV10's own lattice constants. For this record DFT relaxed all but the 40 held atoms of the slab's 128 (MgSi₃₂C₇H₂₄O₆₄), in a periodic cell of 12.86 by 12.86 Å at 99° (1.63 nm²) that is 25 Å high. Any DFT that went into making the slab beforehand, as for its lattice constants, was done in our DFT code, another plane-wave PAW code.", "dft": "Plane-wave PAW DFT in VASP 6.6.1, with a cutoff of 500 eV, the Γ point alone, Gaussian smearing of 0.01 eV and a dipole correction. Each gas is one molecule in a box, at the same cutoff. The PAW datasets are VASP's C_GW_new, H_GW, Mg, N_GW_new, O_GW_new and Si, whose projectors are applied in real space on slabs. Structures were converged on r²SCAN+rVV10's own forces, to 0.03 eV/Å unless a doubt says otherwise, by our optimiser, in which a learned potential only chooses the next point. Each energy is then a single point from a fresh start, with its total moment held at a whole number. Where a closed shell on a slab had orbitals that polarise easily, or a narrow gap, a start with opposed moments was tried too, and a triplet if that won, if the gap was narrow or, in r²SCAN+rVV10, if one atom had filled and empty levels close together. A molecule with a small gap was tried at other total moments. Other methods began from r²SCAN+rVV10's moments, and on a slab kept an open shell's total. The lowest state is given, and that search can miss a lower one. The values in HSE06-D3(BJ), rev-vdW-DF2 and RPBE are such single points on r²SCAN+rVV10's structures, and not those methods' own minima or saddles. RPBE has no dispersion term, so can put a state that dispersion binds, as it does a large adsorbed molecule, far too high. Short launches in RPBE start each run, seed its spins, and print the charges of r²SCAN+rVV10's orbitals, which they then hold still. Their energies and forces, of which VASP can warn, aren't used.", "search": "Paths were searched with the potential PET-MAD (PET-MAD-S 1.6, learned from r²SCAN without spin), with D3(BJ) added. From 5 choices of reacting atoms it relaxed 248 poses with the bonds half made, tried to climb from 37 of them to saddles, and drove the bonds from 20 other starts, and found 19 paths, repeats included. The choices were of these sorts: at the grafted Mg, with the molecule's hydrogen going straight to the EtCp; at the grafted Mg, with the molecule's proton passed on by an OH bonded to one Mg and one Si; at the grafted Mg, with the molecule's proton passed on by an OH bonded to one Si. A second learned potential made 132 further searches for saddles and relaxed 200 poses of the adsorbed gas. The path that is given began as the second potential's proposal. 8 of the lowest paths were then tried in DFT. The record gives one that runs downhill from the gas if there is one, and otherwise the lowest, preferring those without side reactions. Each saddle has a negative curvature in DFT, and was followed down on both sides. A lower path, or another reaction altogether, may exist. Any barrier between the gas and the path's start wasn't searched for in DFT.", "clusters": "A value “on a cluster” is the slab's in HSE06-D3(BJ), plus the named method's less HSE06-D3(BJ)'s on C7H21MgNO5Si3, which is cut from each structure around the reacting atoms, with H on its 7 cut bonds. A gas is its own cluster. Those runs are PySCF's, all-electron and scalar-relativistic (X2C), with density fitting and no counterpoise correction. The functionals are in x2c-TZVPPall with added diffuse functions, and the VV10 and rVV10 terms are evaluated on densities that were converged without them. Whatever the cluster leaves out, such as most of a molecule's binding by dispersion, stays the hybrid's. As a test of the cut, the change from r²SCAN+rVV10 to HSE06-D3(BJ) in the barrier differs by 0.02 eV between cluster and slab, or 1% of that value. In six other cases, ωB97M-V's values on a cluster lay a mean 0.07 eV (6%) from its values on the whole slab in our DFT code, mostly binding more, and 0.19 eV (25%) for one adsorption.", "zero_point_terms": "They are harmonic, from the vibrations of 19 atoms at and around the reacting bonds, with all the others held. Each is for r²SCAN+rVV10's own states, and needn't suit a method whose value is between others. None is given for a value whose free molecule isn't wholly among those atoms. DFT's are from central differences of 0.03 Å, which soften the turning of an X–H, so that a free H₂'s or HF's reads up to about 200i cm⁻¹. "}, "known_errors": ["This sort of step missed our check against measurements. Against 4 measured apparent activation energies, of silanes with silica's OH and of water with Al–CH₃, with zero-point terms added, r²SCAN+rVV10 was off by 0.27 eV on average (31% of their mean size), and too low in 2. On the same structures the error was 0.26 eV (30%) in HSE06-D3(BJ), 0.28 eV (33%) in rev-vdW-DF2, 0.48 eV (56%) in RPBE. Of 5 differences over 0.3 eV between those cases, r²SCAN+rVV10 had the right sign in 3, and was off by 0.45 eV (55%) on average. One reference was measured in supercritical CO₂, and one is our slope through two measured rates. No barrier of a metal precursor, or on a nitride, was checked. As a rough test of energies, one molecule's ligand exchanges in r²SCAN+rVV10 released this share of a whole cycle's measured heat, which includes the film's condensation: 72% for Al₂O₃. These checks, and any counts of repeated searches, are from calculations in our DFT code, another code. On our DFT code's structures for 81 cases, VASP's barriers and energies differed from that code's by a mean 0.016 eV in r²SCAN+rVV10 (1.4% of their mean size), by 0.009 eV or less in HSE06-D3(BJ) and RPBE (under 1%), and by 0.031 eV in rev-vdW-DF2 (3%). In the 38 quickest of 64 cases that were repeated whole, r²SCAN+rVV10's values differed by a median 0.013 eV (1%). But three of those searches ended with another path or site, and had values up to fourfold, or 1.5 eV, apart.", "In 97 random steps of this kind, searched with one potential, a second search with twice the tries found a path more than 0.1 eV lower, or one with no barrier, in 16, where barriers averaged 0.9 eV. Three slower ones hadn't ended, and neither search can find a mechanism that wasn't among its routes.", "In our DFT code, a finer k-mesh moved barriers and reaction energies by under 0.01 eV on average (under 1%), and by 0.17 eV at most.", "Energies are electronic ones, extrapolated to no smearing, with no zero-point, thermal or entropy terms and no spin–orbit coupling. They hold for this slab and coverage, and the slab's size wasn't varied for this case."], "reacting_bonds": {"site_and_mechanism": "at the grafted Mg, with the molecule's hydrogen going straight to the EtCp", "bonds_to_form": ["H130–C113", "Mg112–N129"], "bonds_to_break": ["N129–H130"], "bonds_free_to_break_or_stay": ["Mg112–C113", "Mg112–C114", "Mg112–C117", "Mg112–C118", "Mg112–C119"]}, "outcome": "One saddle was found on the path.", "values": [{"quantity": "barrier", "definition": "The energy of the saddle less that of the adsorbed complex. The path itself starts 0.04 eV above the latter, and no barrier between those two was calculated.", "eV": {"r²SCAN+rVV10": 1.35, "HSE06-D3(BJ)": 1.39, "rev-vdW-DF2": 1.25, "RPBE": 1.0, "ωB97M-V on a cluster": 1.56}, "agreement": "The slab's 3 methods with dispersion span 0.14 eV, or 10% of r²SCAN+rVV10's value.", "zero_point_term_to_add_eV": {"r²SCAN+rVV10": -0.18}}, {"quantity": "saddle's energy from the gas", "definition": "The energy of the saddle less that of the reactants apart. It's negative where the saddle lies below the gas's level.", "eV": {"r²SCAN+rVV10": 0.23, "HSE06-D3(BJ)": 0.35, "rev-vdW-DF2": 0.22, "RPBE": 0.51, "ωB97M-V on a cluster": 0.51}, "agreement": "The slab's 3 methods with dispersion agree on the sign, and span 0.13 eV, or 57% of r²SCAN+rVV10's value. RPBE, without dispersion, has the same sign as r²SCAN+rVV10.", "zero_point_term_to_add_eV": {"r²SCAN+rVV10": -0.07}}, {"quantity": "reverse barrier, with further reactions", "definition": "The energy of the saddle less that of the path's end. It isn't that of the equation as written, since other bonds have changed too (in the path's end, H109–N129 formed).", "eV": {"r²SCAN+rVV10": 1.6, "HSE06-D3(BJ)": 1.64, "rev-vdW-DF2": 1.57, "RPBE": 1.41, "ωB97M-V on a cluster": 1.86}, "agreement": "The slab's 3 methods with dispersion span 0.07 eV, or 4% of r²SCAN+rVV10's value.", "zero_point_term_to_add_eV": {"r²SCAN+rVV10": -0.18}}, {"quantity": "adsorption energy", "definition": "The energy of the adsorbed complex less that of the reactants apart. It's negative where the gas binds, before it reacts. Only places near the reacting sites were searched.", "eV": {"r²SCAN+rVV10": -1.12, "HSE06-D3(BJ)": -1.04, "rev-vdW-DF2": -1.04, "RPBE": -0.49, "ωB97M-V on a cluster": -1.06}, "agreement": "The slab's 3 methods with dispersion agree on the sign, and span 0.08 eV, or 7% of r²SCAN+rVV10's value. RPBE, without dispersion, has the same sign as r²SCAN+rVV10.", "zero_point_term_to_add_eV": {"r²SCAN+rVV10": 0.11}}, {"quantity": "reaction energy, with further reactions", "definition": "The energy of the products apart less that of the reactants apart. It's negative where the step releases energy. The surface after was relaxed from this path's end, and may not be in its lowest form. It isn't that of the equation as written, since other bonds have changed too (in the surface after the step, H109–N129 formed).", "eV": {"r²SCAN+rVV10": -0.52, "HSE06-D3(BJ)": -0.48, "rev-vdW-DF2": -0.61, "RPBE": -1.0, "ωB97M-V on a cluster": -0.55}, "agreement": "The slab's 3 methods with dispersion agree on the sign, and span 0.13 eV, or 25% of r²SCAN+rVV10's value. RPBE, without dispersion, has the same sign as r²SCAN+rVV10."}, {"quantity": "reaction energy to the lowest product found", "definition": "The same equation's energy, to the lowest product of a separate search over sites and conformers, which a learned potential proposed and DFT relaxed. No path to that product was calculated. This case's series take this value. Its route or site, before it relaxed: at the grafted Mg, with the molecule's hydrogen going straight to the EtCp. In it Mg112 is bonded to O98, N129, O105, O78 and O104; N129 is bonded to H131, H132 and Mg112.", "eV": {"r²SCAN+rVV10": 1.19, "HSE06-D3(BJ)": 1.23, "rev-vdW-DF2": 1.08, "RPBE": 0.65}, "agreement": "The slab's 3 methods with dispersion agree on the sign, and span 0.15 eV, or 13% of r²SCAN+rVV10's value. RPBE, without dispersion, has the same sign as r²SCAN+rVV10."}, {"quantity": "reaction energy before anything leaves, with further reactions", "definition": "The energy of the path's end less that of the reactants apart. It isn't that of the equation as written, since other bonds have changed too (in the path's end, H109–N129 formed).", "eV": {"r²SCAN+rVV10": -1.36, "HSE06-D3(BJ)": -1.29, "rev-vdW-DF2": -1.35, "RPBE": -0.89, "ωB97M-V on a cluster": -1.36}, "agreement": "The slab's 3 methods with dispersion agree on the sign, and span 0.07 eV, or 5% of r²SCAN+rVV10's value. RPBE, without dispersion, has the same sign as r²SCAN+rVV10.", "zero_point_term_to_add_eV": {"r²SCAN+rVV10": 0.11}}, {"quantity": "desorption energy of what leaves, with further reactions", "definition": "The energy of the products apart less that of the path's end. It includes the surface's relaxation afterwards, and no barrier to it was searched for. It isn't that of the equation as written, since other bonds have changed too (in the surface after the step, H109–N129 formed; in the path's end, H109–N129 formed).", "eV": {"r²SCAN+rVV10": 0.84, "HSE06-D3(BJ)": 0.82, "rev-vdW-DF2": 0.74, "RPBE": -0.1, "ωB97M-V on a cluster": 0.81}, "agreement": "The slab's 3 methods with dispersion agree on the sign, and span 0.10 eV, or 12% of r²SCAN+rVV10's value. RPBE, without dispersion, has the opposite sign to r²SCAN+rVV10."}], "rate_constants": {"about": "log₁₀ of rates in s⁻¹ over one saddle at one site, by harmonic transition-state theory. Each takes its method's energies, and r²SCAN+rVV10's quantum vibrations of the atoms that the zero-point terms cover, with those under 50 cm⁻¹ raised to that. The spread is that of the methods with dispersion. It isn't the whole error, since tunnelling, other paths, anharmonic motion and the other atoms' entropy are left out. None is given where a barrier is too low for the theory, or from a molecule that the method binds by under 3kT. They haven't been checked against measurements, and aren't rates of growth or etching.", "tables": [{"of": "From the gas over the saddle. It's for a free site and an ideal gas at 1 Torr, and holds while adsorbed molecules mostly desorb again. None is given where they would mostly fill the site.", "rates": [{"celsius": 200, "log10_per_second": {"r²SCAN+rVV10": null, "HSE06-D3(BJ)": -0.4, "rev-vdW-DF2": 1.0, "RPBE": -2.2, "ωB97M-V on a cluster": -2.1}}, {"celsius": 300, "log10_per_second": {"r²SCAN+rVV10": 1.1, "HSE06-D3(BJ)": 0.1, "rev-vdW-DF2": 1.2, "RPBE": -1.4, "ωB97M-V on a cluster": -1.3}, "spread_in_decades": 2.5}, {"celsius": 400, "log10_per_second": {"r²SCAN+rVV10": 1.3, "HSE06-D3(BJ)": 0.5, "rev-vdW-DF2": 1.5, "RPBE": -0.8, "ωB97M-V on a cluster": -0.7}, "spread_in_decades": 2.2}]}, {"of": "From the adsorbed complex over the saddle. The molecule can desorb instead, so this doesn't rank gases by how readily they react.", "rates": [{"celsius": 100, "log10_per_second": {"r²SCAN+rVV10": -3.2, "HSE06-D3(BJ)": -3.7, "rev-vdW-DF2": -1.9, "RPBE": 1.5, "ωB97M-V on a cluster": -6.0}, "spread_in_decades": 4.1}, {"celsius": 200, "log10_per_second": {"r²SCAN+rVV10": 0.2, "HSE06-D3(BJ)": -0.2, "rev-vdW-DF2": 1.2, "RPBE": 3.9, "ωB97M-V on a cluster": -2.1}, "spread_in_decades": 3.3}, {"celsius": 300, "log10_per_second": {"r²SCAN+rVV10": 2.4, "HSE06-D3(BJ)": 2.1, "rev-vdW-DF2": 3.2, "RPBE": 5.4, "ωB97M-V on a cluster": 0.5}, "spread_in_decades": 2.7}, {"celsius": 400, "log10_per_second": {"r²SCAN+rVV10": 3.9, "HSE06-D3(BJ)": 3.7, "rev-vdW-DF2": 4.7, "RPBE": 6.5, "ωB97M-V on a cluster": 2.4}, "spread_in_decades": 2.3}]}]}, "notes": ["HSE06-D3(BJ)'s exact exchange is on VASP's coarser grid (PRECFOCK = Fast). "], "states": {"about": "All of these are r²SCAN+rVV10's, unless a key names another method. An atom's number is its place in the cell, and a bonded neighbour is any atom within about 1.3 times the sum of the covalent radii, which at a saddle can be a mere contact. Energies count from the surface before the step, with any arriving gas far away. An imaginary wavenumber is from DFT's curvature along a direction that the optimiser's model gave, so its size is roughly a lower limit. Stiff vibrations are the harmonic ones above 1300 cm⁻¹, of the atoms around the reacting bonds alone. A slab's gap and edges are those of the whole thin slab at its k-points, surface states and underside included, so they aren't the material's own. Where a molecule has no bound empty level, its LUMO is a state of its box. The dipole is the whole cell's, and is positive where its positive end is on top. Bader's charges are from VASP's smooth valence density, in basins that critic2 found, and in tests lay up to 0.23 e from those of our DFT code (about 6% of Si's, and 10% of H's). Bader's charges are left out where their basins were doubtful, and on a slab with covalent bonds between like atoms, where their signs can mislead. Hirshfeld's are on another scale, and are usually several times smaller. ", "in_order": [{"state": "the surface before the step", "is": "a minimum", "lengths_Å": {"Mg112–C113": 2.31, "Mg112–C114": 2.33, "Mg112–C117": 2.31, "Mg112–C118": 2.31, "Mg112–C119": 2.32}, "bonded_neighbours_Å": {"Mg112": "O98 1.90, O104 2.09, C117 2.31, C113 2.31, C118 2.31, C119 2.32, C114 2.33", "C113": "H120 1.08, C114 1.42, C119 1.42, Mg112 2.31", "C114": "C113 1.42, C117 1.42, C115 1.50, Mg112 2.33", "C117": "H126 1.08, C114 1.42, C118 1.42, Mg112 2.31", "C118": "H127 1.08, C119 1.42, C117 1.42, Mg112 2.31", "C119": "H128 1.08, C118 1.42, C113 1.42, Mg112 2.32"}, "hirshfeld_charges_e": {"Mg112": 0.51, "C113": -0.1, "C114": -0.03, "C117": -0.1, "C118": -0.1, "C119": -0.1}, "gap_eV": {"r²SCAN+rVV10": 3.81, "HSE06-D3(BJ)": 4.43}, "band_edges_from_the_vacuum_eV": {"r²SCAN+rVV10": {"highest_filled": -5.55, "lowest_empty": -1.74}, "HSE06-D3(BJ)": {"highest_filled": -5.99, "lowest_empty": -1.56}}, "dipole_e_Å": -0.13}, {"state": "the arriving gas", "is": "a molecule of NH₃", "lengths_Å": {"N129–H130": 1.01}, "stiff_vibrations_per_cm": [1663, 1665, 3449, 3570, 3574], "bonded_neighbours_Å": {"N129": "H131 1.01, H130 1.01, H132 1.01", "H130": "N129 1.01"}, "bader_charges_e": {"N129": -1.23, "H130": 0.41}, "hirshfeld_charges_e": {"N129": -0.3, "H130": 0.1}, "homo_lumo_gap_eV": {"r²SCAN+rVV10": 6.21, "HSE06-D3(BJ)": 6.75}}, {"state": "the adsorbed complex", "is": "a minimum off the path, the lowest that was found with the gas whole, which may lie at another site", "energy_eV": -1.12, "lengths_Å": {"N129–H130": 1.02, "N129–Mg112": 2.16, "H130–Mg112": 2.66}, "bonded_neighbours_Å": {"Mg112": "O98 1.95, O104 2.19, N129 2.16, C117 2.35, C118 2.38, C114 2.39, C113 2.40, C119 2.41", "N129": "H130 1.02, H132 1.02, H131 1.02, Mg112 2.16", "H130": "N129 1.02"}, "hirshfeld_charges_e": {"Mg112": 0.43, "N129": -0.21, "H130": 0.13}, "gap_eV": {"r²SCAN+rVV10": 3.48, "HSE06-D3(BJ)": 4.06}, "dipole_e_Å": 0.05}, {"state": "the path's start", "is": "a minimum", "energy_eV": -1.08, "lengths_Å": {"H130–C113": 2.98, "Mg112–N129": 2.17, "N129–H130": 1.02, "Mg112–C113": 2.4, "Mg112–C114": 2.4, "Mg112–C117": 2.36, "Mg112–C118": 2.36, "Mg112–C119": 2.39}}, {"state": "the saddle", "is": "a saddle", "energy_eV": 0.23, "lengths_Å": {"H130–C113": 1.3, "Mg112–N129": 2.02, "N129–H130": 1.52, "Mg112–C113": 2.97, "Mg112–C114": 2.55, "Mg112–C117": 2.41, "Mg112–C118": 2.89, "Mg112–C119": 3.23}, "angles_deg": {"N129–H130–C113": 166, "Mg112–C113–H130": 48, "H130–N129–Mg112": 80, "C113–Mg112–N129": 65, "C114–Mg112–N129": 89, "C117–Mg112–N129": 114, "C118–Mg112–N129": 100, "C119–Mg112–N129": 76}, "imaginary_wavenumber_per_cm": 757, "bonded_neighbours_Å": {"Mg112": "O98 1.86, O104 2.06, N129 2.02, C117 2.41, C114 2.55", "C113": "H120 1.09, H130 1.30, C119 1.45, C114 1.46", "C114": "C117 1.39, C113 1.46, C115 1.50, Mg112 2.55", "C117": "H126 1.08, C114 1.39, C118 1.45, Mg112 2.41", "C118": "H127 1.09, C119 1.37, C117 1.45", "C119": "H128 1.08, C118 1.37, C113 1.45", "N129": "H131 1.02, H132 1.02, Mg112 2.02", "H130": "C113 1.30"}, "hirshfeld_charges_e": {"Mg112": 0.48, "C113": -0.09, "C114": 0.01, "C117": -0.08, "C118": -0.08, "C119": -0.06, "N129": -0.31, "H130": 0.05}, "gap_eV": {"r²SCAN+rVV10": 4.05, "HSE06-D3(BJ)": 4.73}, "dipole_e_Å": 0.36}, {"state": "the path's end", "is": "a minimum", "energy_eV": -1.36, "lengths_Å": {"H130–C113": 1.1, "Mg112–N129": 2.12, "N129–H130": 4.98, "Mg112–C113": 3.42, "Mg112–C114": 2.75, "Mg112–C117": 2.48, "Mg112–C118": 3.04, "Mg112–C119": 3.52}, "bonded_neighbours_Å": {"Mg112": "O98 1.87, O105 1.90, N129 2.12, C117 2.48", "C113": "H130 1.10, H120 1.10, C119 1.49, C114 1.50", "C114": "C117 1.37, C115 1.49, C113 1.50", "C117": "H126 1.09, C114 1.37, C118 1.47, Mg112 2.48", "C118": "H127 1.08, C119 1.35, C117 1.47", "C119": "H128 1.08, C118 1.35, C113 1.49", "N129": "H132 1.01, H109 1.02, H131 1.02, Mg112 2.12", "H130": "C113 1.10"}, "hirshfeld_charges_e": {"Mg112": 0.49, "C113": -0.06, "C114": 0.04, "C117": -0.06, "C118": -0.05, "C119": -0.04, "N129": -0.21, "H130": 0.06}, "gap_eV": {"r²SCAN+rVV10": 3.98, "HSE06-D3(BJ)": 4.84}, "dipole_e_Å": 0.92, "other_bonds_since_the_reactants": "O105–Mg112 and H109–N129 formed, and O104–Mg112 and O105–H109 parted"}, {"state": "the surface after the step", "is": "a minimum", "lengths_Å": {"Mg112–N129": 2.11}, "stiff_vibrations_per_cm": [1644, 1670, 3395, 3512, 3554], "bonded_neighbours_Å": {"Mg112": "O98 1.86, O105 1.89, O78 2.29, N129 2.11", "N129": "H109 1.02, H132 1.02, H131 1.02, Mg112 2.11"}, "bader_charges_e": {"Mg112": 1.68, "N129": -1.36}, "hirshfeld_charges_e": {"Mg112": 0.52, "N129": -0.2}, "gap_eV": {"r²SCAN+rVV10": 5.66, "HSE06-D3(BJ)": 6.45}, "band_edges_from_the_vacuum_eV": {"r²SCAN+rVV10": {"highest_filled": -6.64, "lowest_empty": -0.98}, "HSE06-D3(BJ)": {"highest_filled": -7.51, "lowest_empty": -1.06}}, "dipole_e_Å": 0.65, "other_bonds_since_the_reactants": "O78–Mg112, O105–Mg112 and H109–N129 formed, and O104–Mg112 and O105–H109 parted"}, {"state": "the leaving gas", "is": "a molecule of C₇H₁₀", "lengths_Å": {"H130–C113": 1.1}, "bonded_neighbours_Å": {"C113": "H130 1.10, H120 1.10, C119 1.50, C114 1.50", "C114": "C117 1.35, C115 1.49, C113 1.50", "C117": "H126 1.08, C114 1.35, C118 1.46", "C118": "H127 1.08, C119 1.35, C117 1.46", "C119": "H128 1.08, C118 1.35, C113 1.50", "H130": "C113 1.10"}, "hirshfeld_charges_e": {"C113": -0.07, "C114": 0.0, "C117": -0.07, "C118": -0.06, "C119": -0.06, "H130": 0.05}, "homo_lumo_gap_eV": {"r²SCAN+rVV10": 3.96, "HSE06-D3(BJ)": 4.77}}]}, "structures": {"about": "Positions in Å of the reacting groups and the atoms that hold them, with the vacuum along +z. The slab is periodic in its plane, so two bonded atoms may be printed a cell apart. The minima and saddles are r²SCAN+rVV10's.", "the path's start": "O98 1.44 11.64 13.74; O104 4.61 11.46 14.11; O105 0.96 14.46 14.03; H109 1.05 13.48 13.90; Mg112 2.72 11.44 15.20; C113 1.95 10.93 17.42; C114 1.31 10.02 16.53; C115 -0.17 9.93 16.28; C116 -0.59 8.76 15.42; C117 2.33 9.23 15.94; C118 3.59 9.64 16.47; C119 3.35 10.69 17.39; H120 1.43 11.65 18.04; H121 -0.68 9.88 17.25; H122 -0.52 10.86 15.81; H123 -0.26 7.81 15.85; H124 -0.16 8.83 14.41; H125 -1.68 8.73 15.31; H126 2.18 8.43 15.23; H127 4.55 9.19 16.25; H128 4.10 11.20 17.98; N129 3.14 13.50 15.73; H130 3.14 13.57 16.74; H131 4.05 13.83 15.42; H132 2.45 14.16 15.37", "the saddle": "O98 1.44 11.30 13.80; O104 4.68 11.72 14.20; O105 0.95 14.81 14.22; H109 1.59 14.24 14.69; Mg112 2.80 11.63 15.03; C113 2.87 11.12 17.96; C114 2.22 10.18 17.04; C115 0.74 9.96 16.93; C116 0.34 8.85 15.98; C117 3.22 9.61 16.26; C118 4.50 10.06 16.75; C119 4.30 10.92 17.80; H120 2.41 11.37 18.91; H121 0.35 9.76 17.94; H122 0.25 10.90 16.63; H123 0.78 7.89 16.27; H124 0.66 9.07 14.96; H125 -0.75 8.73 15.97; H126 3.08 8.88 15.47; H127 5.47 9.73 16.37; H128 5.06 11.44 18.37; N129 2.52 13.26 16.19; H130 2.73 12.21 17.27; H131 3.21 13.97 16.39; H132 1.64 13.61 16.55", "the path's end": "O98 1.29 11.39 13.86; O104 4.95 11.51 14.17; O105 0.83 14.65 14.14; H109 3.59 14.26 14.97; Mg112 1.38 12.97 14.84; C113 -1.24 13.68 16.93; C114 -0.71 12.33 16.51; C115 -1.51 11.36 15.71; C116 -1.01 9.92 15.76; C117 0.54 12.19 17.04; C118 0.88 13.40 17.81; C119 -0.14 14.28 17.74; H120 -2.15 13.53 17.54; H121 -2.55 11.42 16.05; H122 -1.54 11.70 14.67; H123 -1.00 9.55 16.79; H124 -0.01 9.84 15.35; H125 -1.67 9.28 15.17; H126 1.14 11.29 16.98; H127 1.81 13.54 18.35; H128 -0.18 15.26 18.18; N129 3.31 13.47 15.54; H130 -1.57 14.29 16.08; H131 3.98 12.72 15.33; H132 3.43 13.75 16.50"}, "notes_on_the_results": {"doubts": ["By the path's end, H109–N129 formed, and O105–H109 parted too. The equation doesn't show that, and the energies include it."]}, "run_times": ["search for the lowest product with the learned potential PET-MAD and D3(BJ), 2 runs (132 to 145 atoms): 543 to 906 s each on 16 vCPUs (AMD EPYC, Intel Xeon).", "first guesses at the step's saddles with the learned potential PET-MAD and D3(BJ), 2 runs (132 to 145 atoms): 452 to 580 s each on 16 vCPUs (AMD EPYC, Intel Xeon).", "relaxations with a learned potential, and not DFT, 3 runs (115 to 132 atoms): 41 to 69 s each on one shared H100.", "checks of the proposed structures with the learned potential PET-MAD and D3(BJ), 3 runs (132 to 145 atoms): 121 to 552 s each on 8 vCPUs (AMD EPYC).", "search for the step's paths with the learned potential PET-MAD and D3(BJ) (132 atoms): 14,317 s on 16 vCPUs (AMD EPYC).", "searches for saddles and their ends with a learned potential, and not DFT, 3 runs (132 atoms): 19 to 785 s each on one shared H100.", "single points of a molecule or a capped cluster in HSE06-D3(BJ), ωB97M-V, r²SCAN+rVV10, in a triple-zeta basis, in PySCF, 4 runs (34 to 38 atoms): 272 to 946 s each on 16 vCPUs (AMD EPYC, Intel Xeon).", "single points of a molecule or a capped cluster in HSE06-D3(BJ), ωB97M-V, r²SCAN+rVV10, in a triple-zeta basis, in PySCF, 3 runs (4 to 21 atoms): 7 to 222 s each on 8 vCPUs (AMD EPYC, Intel Xeon)."]}